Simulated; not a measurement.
{"formula": "PdPtIn2", "space_group": "Fm-3m", "property": "plasma frequency and Fermi velocity", "method": {"name": "r²SCAN", "program": "The DFT code and BoltzTraP2 26.3.1", "known_error": "In our tests on 28 metals, its plasma frequencies missed the measured ones by 13% in the median and were mostly too high, most of all in the magnets Fe and FeSn, at 1.7 and 2.6 times the measured."}, "notes": ["BoltzTraP2 interpolated the bands from 104 irreducible k-points. The sums over the Fermi surface are at 300 K, without spin–orbit coupling. The plasma frequency is Drude's, unscreened. All electrons are taken to have one mean free path λ, which isn't calculated. Correlations that make electrons heavier are left out."], "structure": {"cell": {"a": 6.549}, "sites": [["Pd", "4a", 0, 0, 0], ["Pt", "4b", 0.5, 0.5, 0.5], ["In", "8c", 0.25, 0.25, 0.25]], "relaxed_in": "r²SCAN", "starting_structure": "a calculated one from the Alexandria database"}, "values": {"plasma_frequency_eV": 7.82, "rms_fermi_velocity_1e5_m_per_s": 11.5, "resistivity_times_mean_free_path_1e-16_ohm_m2": 9.34}, "ground_state": {"method": "r²SCAN", "program": "dft", "energy_above_hull_meV_per_atom": 60, "magnetic_order": "none"}, "notes_on_the_results": {"notes": ["On their own k-mesh, these sums have 0.31 states per eV and atom at the Fermi level."]}, "run_times": {"this_property": ["r²SCAN single point with band energies, 3 runs (4 atoms, 9×9×9 k-mesh): from 6 s (bands at 104 k-points) to 9 s (bands at 320 k-points) on 4 vCPUs (AMD EPYC), summing to 22 s.", "BoltzTraP2, band interpolation and Boltzmann transport, 2 runs (4 atoms, 3 bands): 7 s (45 irreducible k-points) and 8 s (104 irreducible k-points) on 4 vCPUs (AMD EPYC).", "Together these used 2.5 vCPU-minutes."]}}